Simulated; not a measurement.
{"series": "Loss of NMe2 from Sc(NMe2)Z2 as a radical, in the gas", "what_changes": "the ligand Z, which stays", "about": "These values are gathered from the members' own records, and the series may have further members that aren't given here. A pair of members is compared in the methods that have both. The methods disagree on it if two put it in opposite orders, each by more than any stated margin, and it's otherwise too close to tell if one is within that margin. Signs are counted likewise. A percentage is null where the mean size is within the margin. Agreement between methods doesn't show that they're right.", "quantities": [{"quantity": "the reaction's enthalpy at 298 K, in kJ/mol", "methods_and_checks": ["Single points, in Gaussian bases, on PBE0-D3(BJ) structures, with shared vibrational and spin–orbit terms. CCSD(T) is in a triple-zeta basis, with MP2's correction to quadruple zeta. A member may never have been made. The check that follows covers only the members that are marked as within it. On 30 measured transition metals' bond enthalpies (nearly all to F, Cl or methyl, and none of them to Zr or Hf), ωB97M-V is off by a mean of 18 kJ/mol (4.8%), and passes the marks that were set beforehand."], "members": [{"member": "ScCp2(NMe2) (Z = Cp)", "note": "ωB97M-V's reaction energy is 27 kJ/mol below CCSD(T)'s 354 (both electronic), so the main value is unsure.", "ωB97M-V": 310.9, "PBE0-D3(BJ)": 299.7, "r²SCAN-D4": 302.1, "ωB97M(2)": 332.5, "CCSD(T)": 338.3}, {"member": "ScCl2(NMe2) (Z = Cl)", "ωB97M-V": 365.7, "PBE0-D3(BJ)": 363.1, "r²SCAN-D4": 361.0, "ωB97M(2)": 379.0, "CCSD(T)": 388.8}, {"member": "Sc(NMe2)3 (Z = NMe2, dimethylamido)", "ωB97M-V": 365.5, "PBE0-D3(BJ)": 346.4, "r²SCAN-D4": 339.1, "ωB97M(2)": 360.5, "CCSD(T)": 375.5}], "agreement": {"margin": 4.0, "all methods": {"on_each_member's_sign": {"agree": 3, "disagree": 0}, "on_each_pair's_order": {"agree": 2, "disagree": 0, "too_close_to_tell": 1}}, "PBE0-D3(BJ) against ωB97M-V": {"on_each_member's_sign": {"agree": 3, "disagree": 0}, "on_each_pair's_order": {"agree": 2, "disagree": 0, "too_close_to_tell": 1}, "mean_difference": -11.0, "mean_absolute_difference_as_percent_of_the_mean_size": 3.2, "mean_absolute_difference_in_changes_between_members_as_percent_of_their_mean_size": 30.1}, "r²SCAN-D4 against ωB97M-V": {"on_each_member's_sign": {"agree": 3, "disagree": 0}, "on_each_pair's_order": {"agree": 2, "disagree": 0, "too_close_to_tell": 1}, "mean_difference": -13.3, "mean_absolute_difference_as_percent_of_the_mean_size": 3.8, "mean_absolute_difference_in_changes_between_members_as_percent_of_their_mean_size": 39.6}, "ωB97M(2) against ωB97M-V": {"on_each_member's_sign": {"agree": 3, "disagree": 0}, "on_each_pair's_order": {"agree": 2, "disagree": 0, "too_close_to_tell": 1}, "mean_difference": 9.97, "mean_absolute_difference_as_percent_of_the_mean_size": 3.8, "mean_absolute_difference_in_changes_between_members_as_percent_of_their_mean_size": 48.5}, "CCSD(T) against ωB97M-V": {"on_each_member's_sign": {"agree": 3, "disagree": 0}, "on_each_pair's_order": {"agree": 2, "disagree": 0, "too_close_to_tell": 1}, "mean_difference": 20.2, "mean_absolute_difference_as_percent_of_the_mean_size": 5.8, "mean_absolute_difference_in_changes_between_members_as_percent_of_their_mean_size": 31.8}}}, {"quantity": "the length of the bond that breaks, in Å", "methods_and_checks": ["Relaxed in PBE0-D3(BJ), in the DFT code. On 33 measured gas-phase bond lengths, PBE0-D3(BJ) is off by a mean of 0.009 Å (0.5%), and passes the marks that were set beforehand."], "members": [{"member": "ScCp2(NMe2) (Z = Cp)", "PBE0-D3(BJ)": 2.038}, {"member": "ScCl2(NMe2) (Z = Cl)", "PBE0-D3(BJ)": 1.937}, {"member": "Sc(NMe2)3 (Z = NMe2, dimethylamido)", "PBE0-D3(BJ)": 2.004}]}]}